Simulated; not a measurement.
{"film": "Ir", "face": "Ir(100)", "precursor": "Ir(MeCp)(chd)", "co_reactants": ["O2", "H2"], "abbreviations": {"MeCpH": "1-methylcyclopentadiene, C6H8", "MeCp": "methylcyclopentadienyl, C6H7", "chd": "1,3-cyclohexadiene, C6H8", "C6H6": "benzene, C6H6"}, "about": "A calculated cycle of thermal atomic layer deposition (ALD), in growth on one face of the film itself, so it says nothing of nucleation on another material. Its values are calculated, and use a measurement only where they say so. The precursor and the process may never have been tried, and volatility wasn't calculated. * marks an adsorbed species, (g) a gas and (s) a solid. Formulas show which atoms are joined, and no multiple bonds.", "caveat": "In rev-vdW-DF2's tests of this slab with Cl, CO and an adatom, a finer k-mesh than the energies' moved an energy of adsorption by up to 0.009 eV (0.5%), a wider cell (where the site was the same) by 0.02 eV (0.9%), and more held layers by 0.06 eV (3.3%), where the percentages are of those energies' mean size. This face is as it was cut. A real clean Ir(100) takes on a denser, nearly hexagonal top layer, which many adsorbates undo, and which wasn't calculated.", "series": ["Thermal ALD on Ir(100) with O2 and then H2, in which the metal's precursor changes", "Thermal ALD on Ir(100) from Ir(MeCp)(chd), in which the co-reactant changes", "Thermal ALD from Ir(MeCp)(chd) and O2 and then H2, in which the film or its face changes"], "conditions": "Ir(MeCp)(chd) at 10 Pa for 2 s, then O2 at 100 Pa for 10 s, then H2 at 100 Pa for 10 s, each followed by 5 s in vacuum.", "method": {"slab": "The slab was cut from the crystal at rev-vdW-DF2's lattice (a = 3.859 Å), and is 7.7 Å thick, with its lowest 60% of atoms held. In rev-vdW-DF2 its surface energy is 22% above that of the lowest face that was tried, (111).", "dft": "Plane-wave PAW DFT in our DFT code. Each adsorbed fragment and each step was calculated alone on a slab about 11 to 14 Å wide. Learned potentials proposed poses and paths, and rev-vdW-DF2 gave the structures and the adsorbates' harmonic vibrations. r²SCAN+rVV10, optB88-vdW and RPBE are single points on those. optB88-vdW is close kin to rev-vdW-DF2, so their agreement shows little. RPBE has no dispersion, and can leave a molecule unbound on those structures, which acts as a false barrier to its landing, so its kinetics means little for bulky precursors.", "network": "The steps were listed by rule: the loss of each ligand, the scissions of small fragments, chosen transfers of H and of ligands, and the ways to volatile products. A step outside that list may be faster. A metal complex or silane that any of our cycles doses is taken only in the pose in which it lands, even where a step makes it on the face. Some have a form that is lower by 0.2 to about 2 eV, so such a step can be far too slow. A larger ligand breaks down only by the one or two routes that a rough search with the learned potential PET-MAD found easiest, and takes H in one order. That choice matters: for one Ru precursor, adding other cycles' carbon fragments cut the growth 7 to 600 times, and the precursor's own deposition thousands of times.", "rates": "Harmonic transition-state theory, on the adsorbates' own modes less a saddle's lowest, with those under 50 cm⁻¹ raised to that, and ideal gases with their full entropy. There's no tunnelling, and equivalent paths count once. Diffusion and a molecule's landing in its adsorbed state are assumed to have no barrier. An atom joins or leaves a solid, with no barrier, as a bare adatom. On a flat face a lone one usually lies well above the solid, so the last ligand may leave more easily at a real step or island. A metal atom can also do so with one of the face's O, as at a kink, and in a further run with one halogen. Either can give etching, which may or may not be real. Where DFT's layers of a compound film's own elements, or of Al or Zn, gather into islands, atoms also pass straight between those and the solids, which can speed etching as well as growth, though a step's values are a lone adatom's. Other atoms first have to leave theirs.", "simulation": "Our own mean-field rate equations, with 15 sites a nm² and nothing fitted to measurements, ran from the clean face for up to 100 cycles. Residues can go on building up for thousands, so even a growth that isn't marked as still changing may later fall, or stop. By-products never return, one with a metal, Si or B but no C or H leaves no faster than its vapour pressure in that functional allows (where it isn't also a reactant, and the calculated solids and 100 Pa of O2 can make it up; RPBE's is often many powers of ten above the others', and can give false etching), and the face keeps its structure. In a cycle, residues stay on top and block the face, and a solid that their chemical potentials favour is only noted. The precursor was also run by itself, on the steps that all its cycles on this face share, and once more with its metal's carbides, nitrides, oxides and phosphides free to grow and one atomic layer of the film within reach. Any carbon of its own can also become graphite, with no barrier, in a third such run, and in no other. In those three its own O, and its N except on a nitride, are crowded as its other fragments are. No other solid has a surface of its own, so the model can miss the growth of an oxide that ends a real window. The cycles ended sooner only where they repeated exactly, or were very slow to integrate. Any others are marked as still changing if their deposit varied by over 5% plus 0.005 atoms a nm² in the last 30, unless they swing. A swing's mean can depend on the time steps. Bare foreign adatoms that are under 1e-20 a site name no solid, unless the face also holds islands of them, or bare carbon chains.", "crowding": "A fragment's binding weakens as in DFT's layers of it, or of one with the same two or more atoms other than H, and steeply beyond the densest, which a small cell can make too sharp for a large ligand. Any other, and NH3, is raised by the layer's spreading pressure times its van der Waals footprint, and if it's volatile by at most its binding. Any attraction in DFT's layers is left out, unless single atoms gather into islands. A gas with a calculated vapour pressure counts as volatile above 1e-4 Pa, a sharp switch that can itself start or stop the growth. Only this cycle's own layers lend their curves, so another cycle on this face may crowd the same fragment differently. A molecule that may lie on top of the layer takes almost no room, so one that evaporates slowly can pile up past a layer. A metal complex's saddle is raised as its reactants are, and any other by the mean of its two sides. There are no hydrogen bonds between unlike species, so NH3 and H2O are hindered too much. In 5678 of our rev-vdW-DF2 calculations of a fragment or a saddle in a layer of another, made after this rule was chosen, the mean rise was 0.52 eV, and 0.80 eV by this rule, whose mean error was 0.50 eV (77% of the rises' mean size). 40% of those layers were of O, CO, Cl or F, and 75% on pure metals. A full layer can jam, since a step's products need their whole size in it, which can give a false lack of growth. Growth can be very sensitive to those sizes: making one residue 7% smaller cut one cycle's a hundredfold, and giving fragments that differ only in H their own sizes, in place of one, moved some onsets by over 200 K, in several functionals alike. The model also assumes that H crowds only H, that bare metal atoms crowd only each other, that a co-reactant's own O, N, halogen, Si, B, Al or Zn species crowd only each other (but for O beside a halide or oxide precursor), and that all the rest crowd each other. In DFT's layers those groups do crowd each other. The assumption stands in for a real layer's defects and for reactions on top of it, so the groups' amounts can add up to more than a real face holds. One further run has a single group. Where a layer was calculated in two cells, and its lone fragment binds more strongly in the wider one than in the narrower, that gain is left out, as is any smaller repulsion."}, "checks_against_measurements": ["This model missed our pass mark against published processes (70% of each outcome right, and temperatures within 50 K, better than guessing their median and 75% in order). So did an earlier version, whose cases guided its changes. It ran at its own doses, on flat faces, and is fitted to no case, but wasn't built blind to any. Growth counted, self-limited or not, at any temperature that the paper tried, unless one foreign solid stayed favoured. The figures are rev-vdW-DF2's. Its new cases are too few for a pass. Of 6 processes that grew the metal, it grew it in 3, but all of those are just old cases with one more dose. In 6 that grew an oxide or a nitride, it grew no metal, but nothing else either. For 7 precursors, its temperatures of decomposition were a mean 219 K from the published ones (42% of the absolute temperature; +162 K with its sign), or 120 K (23%; +40 K) if their carbon can become graphite, against 85 K for guessing their median. Many of the published ones are only upper bounds, and one is disputed. On the old cases, which are no test of the changes, it grew the metal in 19 of the 24 that did (RPBE in 4, and rev-vdW-DF2 in 2 if every adsorbate crowds every other), and wrongly in 3 of the 11 that didn't. It was off by 78 K (16%; +58 K) in 18 lowest reported temperatures of growth, against 47 K for guessing, and by 267 K (50%; +255 K) in 8 of decomposition, or 126 K (24%; +37 K) with graphite, against 86 K. Temperatures outside 50 to 650 °C count as those ends, and without graphite 9 of the 15 precursors didn't decompose below 650 °C. Most of the processes that grew the metal burn the ligands of Ru, Rh or Ir, and none confirms the model's growth from a chloride, or of a silicide or an aluminide.", "The model also missed our pass mark on published processes for Co, Cu, Ni, Pt, W and four nitrides, with no silicide or aluminide among them. They were listed beforehand, but the model was then changed after runs on closely related cycles, and a few weren't calculated. In rev-vdW-DF2 it grew the metal in 13 of 15 that did (7 if every adsorbate crowds every other, and 4 in RPBE), though two of those were only a Cu precursor's own decomposition. The count stayed at 13 until more of nitrogen's steps were added, which made it 14, but that came after these results had been seen, so the gain is no test. It grew the metal in just 2 of 12 more that had been set aside as poorer tests. It grew a conducting nitride in 2 of 10 that did, and only from 450 °C. Of 28 that gave an oxide, another nitride or nothing, it wrongly grew the conductor in 11 (4 with that crowding), and nothing in 14. With O₂ or O₃ as the only co-reactant, all 12 processes of Co, Cu, Ni and W really gave oxides, but it gave the metal in 7. It was off by a mean 122 K (23% of the absolute temperature; +89 K with its sign) in 11 lowest reported temperatures of growth, most of all on the nitrides, against 79 K for guessing their median. In 11 temperatures of decomposition, many only bounds and none on Cu or Ni, it was off by 264 K (51%; +264 K), or 135 K (26%; +84 K) with graphite, against 66 K. Those figures count as 650 °C the 2 that didn't grow below that, and the 7 that didn't decompose (1 with graphite).", "Against the tabulated enthalpies of 26 whole reactions of 12 precursors (halides, carbonyls and RuO₄), for each molecule of precursor, the mean absolute error was 1.57 eV (47% of the mean size) in rev-vdW-DF2, 1.59 (47%) in r²SCAN+rVV10, 1.94 (57%) in optB88-vdW and 1.76 (52%) in RPBE. Every one was too far uphill in every method, so the methods' spread doesn't show this error. VASP repeated three of them in all but RPBE, and was a further 0.05 to 0.36 eV uphill (2% to 13% of the error). In rev-vdW-DF2, 93 differences between them of over 0.3 eV (5.1 on average) were 15% off, and 95% had the right sign. So rev-vdW-DF2 missed our pass mark (0.5 eV and 15%). For 3 that burn two precursors' ligands, the mean absolute error was 5.53 eV (8.9% of the mean size) in rev-vdW-DF2, 4.46 (7.1%) in r²SCAN+rVV10, 5.67 (9.1%) in optB88-vdW and 4.88 (7.8%) in RPBE. So rev-vdW-DF2 missed our pass mark (the same).", "Against 15 barriers of small molecules on Ru, Rh, Ir and NiAl, derived from measurements (three are those of functionals that match molecular beams, one of them RPBE), the mean absolute error was 0.41 eV (46% of the mean size) in rev-vdW-DF2, 0.50 (55%) in r²SCAN+rVV10, 0.35 (39%) in optB88-vdW and 0.16 (18%) in RPBE. On average rev-vdW-DF2 put the 7 from the gas 0.56 eV (77%) too low, the 5 splittings on the surface 0.29 eV (31%) too low and the 3 recombinations 0.28 eV (22%) too high. In rev-vdW-DF2, 29 differences between them of over 0.2 eV (0.87 on average) were 58% off, and 86% had the right sign. So rev-vdW-DF2 missed our pass mark (0.2 eV and 25%, with differences under 50% off and 85% right in sign). RPBE met it. Trends between faces are barely tested. No measured case had a halogen, a precursor or a large ligand, or was on Mo or a silicide.", "Against 9 binding energies of H, O and small molecules on Ru, Rh and Ir, derived from measurements, the mean absolute error was 0.33 eV (29% of the mean size) in rev-vdW-DF2, 0.49 (43%) in r²SCAN+rVV10, 0.33 (29%) in optB88-vdW and 0.29 (25%) in RPBE. In rev-vdW-DF2, all of them were too strong. RPBE's error is mostly that of NH₃ and two alkanes, which it binds too weakly or not at all. In rev-vdW-DF2, 7 differences between them of over 0.2 eV (0.61 on average) were 25% off, and 100% had the right sign. So rev-vdW-DF2 missed our pass mark (0.2 eV and 25%, with differences under 50% off and 85% right in sign). Trends between faces are barely tested. No measured case had a halogen, a precursor or a large ligand, or was on Mo or a compound."], "this_network": {"fragments": 140, "steps": {"with a saddle": 229, "with no saddle on their lowest proposed path": 1, "with an estimated top": 4, "dropped, since a fragment of theirs falls apart by itself": 1, "left out for want of a value": 2}, "layers": 13, "left_out": ["Ir(MeCp)(chd)* → Ir(MeCp)* + chd*", "C2H5* → CH3* + CH2*"]}, "how_steps_are_given": "Each functional's list is the reaction energy and the barrier (electronic, in eV), and log10 of the rate constant per second at 200, 300 and 400 °C. All are for the bare face, and count from reactants that lie apart, so crowding changes them. A rate is the constant times each reactant's coverage, and a landing's is for one site at its dose's pressure. The bonds and the prefactor are rev-vdW-DF2's, and the prefactor goes with the electronic barrier at 300 °C. The lists of fastest steps rank only scissions, chosen transfers and desorption, and not additions or most other reverse steps, which may be faster.", "cycle": {"simulation": "rev-vdW-DF2's at 250 °C", "outcome": "self-limited growth", "its last cycle's balance for each Ir atom, to two figures, without traces but with side reactions, which an endless supply of gas can make huge": "Ir(MeCp)(chd)(g) + 3 H2(g) + 9.4 O2(g) → Ir(s) + 0.051 cyclo[C(CH2)CHCHCHCH](g) + C6H6(g) + 5.7 CO2(g) + 7.4 H2O(g)", "doubt": "For its gases to leave at 250 °C, the model's crowding has to weaken their binding: C6H6's by at least 1.2 eV. On a real face they may stay, or react in another way.", "route": "One closed route along that cycle's net flows, for one unit of Ir. Others run beside it, so its net reaction needn't be the balance. On balance this route takes up no H2.", "net": {"reaction": "Ir(MeCp)(chd)(g) + 33/4 O2(g) → Ir(s) + C6H6(g) + 6 CO2(g) + 9/2 H2O(g)", "electronic energy, and free energy at 200, 300 and 400 °C with each gas at 1 bar, in eV": {"rev-vdW-DF2": [-35.33, -36.57, -36.86, -37.16], "r²SCAN+rVV10": [-34.97, -36.2, -36.5, -36.8], "optB88-vdW": [-35.43, -36.66, -36.96, -37.26], "RPBE": [-34.86, -36.1, -36.4, -36.69]}, "agreement": "The functionals agree on the sign at 300 °C, where they differ by up to 0.56 eV, or 2% of its mean size.", "by_other_methods": {"about": "Enthalpy at 298 K, partly from measurement. The gases and the solid's free atoms are in each method, in Gaussians, with rev-vdW-DF2's vibrations. The atoms condense by their elements' measured enthalpies of sublimation (CRC Handbook, 2000), and a compound forms from its elements in rev-vdW-DF2. It has no spin–orbit coupling, whose lowering of a heavy atom would put deposition further downhill. No rate or simulation uses it. Against the tabulated enthalpies of 12 reductions of gaseous halides and oxides by H₂, the mean absolute error was 0.46 eV (20% of the mean size) in ωB97M-V, 0.55 (23%) in ωB97M(2) and 0.35 (15%) in CCSD(T). So ωB97M-V missed our pass mark (0.5 eV and 15%). On the 26 reactions by which the slabs' methods were checked, the mean absolute error was 0.72 eV (21% of the mean size) in ωB97M-V, 0.85 (25%) in ωB97M(2) and 0.32 (9.4%) in CCSD(T). On the 3 that burn ligands, the mean absolute error was 1.68 eV (2.7% of the mean size) in ωB97M-V, 1.68 (2.7%) in ωB97M(2) and 0.32 (2.1%) in CCSD(T) (on the 1 that gave a value). No scored case had Rh or Ir.", "enthalpy_at_25_°C_eV": {"CCSD(T)": -36.79, "ωB97M-V": -36.37, "ωB97M(2)": -35.7}}}, "doses": [{"dose": "Ir(MeCp)(chd)", "sum": "Ir(MeCp)(chd)(g) → Ir(cyclo[C(CH2)CHCHCHCH])* + C6H6(g) + 3/2 H2(g)", "steps": [{"step": "Ir(MeCp)(chd)(g) → Ir(MeCp)(chd)*", "rev-vdW-DF2": [-4.62, 0.0, 3.6, 3.6, 3.6], "r²SCAN+rVV10": [-5.21, 0.0, 3.6, 3.6, 3.6], "optB88-vdW": [-4.53, 0.0, 3.6, 3.6, 3.6], "RPBE": [-1.92, 0.0, 3.6, 3.6, 3.6]}, {"step": "Ir(MeCp)(chd)* → Ir(cyclo[CH2CHCHCHCHCH])(MeCp)* + H*", "note": "Its top is the highest of several saddles.", "rev-vdW-DF2": [-1.23, 0.22, 11.9, 12.0, 12.0], "r²SCAN+rVV10": [-1.51, 0.04, 13.0, 13.1, 13.1], "optB88-vdW": [-1.07, 0.42, 9.8, 10.2, 10.5], "RPBE": [-0.51, 0.82, 5.6, 6.7, 7.5], "bonds_at_the_saddle": "C–H 1.34 Å", "log10_prefactor": 13.9}, {"step": "Ir(cyclo[CH2CHCHCHCHCH])(MeCp)* → Ir(MeCp)* + cyclo[CH2CHCHCHCHCH]*", "rev-vdW-DF2": [-0.87, 0.41, 8.2, 9.0, 9.6], "r²SCAN+rVV10": [-0.87, 0.44, 7.9, 8.7, 9.3], "optB88-vdW": [-1.0, 0.37, 8.6, 9.3, 9.8], "RPBE": [-1.75, 0.37, 8.6, 9.3, 9.8], "bonds_at_the_saddle": "Ir–C 3.31 Å", "log10_prefactor": 12.6}, {"step": "Ir(MeCp)* → Ir(cyclo[C(CH2)CHCHCHCH])* + H*", "rev-vdW-DF2": [-0.53, 0.58, 6.7, 7.5, 8.0], "r²SCAN+rVV10": [-0.66, 0.55, 7.0, 7.7, 8.2], "optB88-vdW": [-0.38, 0.75, 4.9, 6.0, 6.8], "RPBE": [0.29, 1.29, -0.9, 1.2, 2.7], "bonds_at_the_saddle": "C–H 1.41 Å", "log10_prefactor": 12.6}, {"step": "cyclo[CH2CHCHCHCHCH]* → C6H6* + H*", "rev-vdW-DF2": [-0.67, 0.59, 7.9, 8.9, 9.6], "r²SCAN+rVV10": [-0.79, 0.56, 8.3, 9.2, 9.8], "optB88-vdW": [-0.61, 0.67, 7.1, 8.2, 9.0], "RPBE": [-0.57, 0.66, 7.2, 8.3, 9.0], "bonds_at_the_saddle": "C–H 1.33 Å", "log10_prefactor": 14.1}, {"step": "C6H6* → C6H6(g)", "rev-vdW-DF2": [3.11, 3.11, -15.5, -9.8, -5.8], "r²SCAN+rVV10": [3.58, 3.58, -20.5, -13.9, -9.3], "optB88-vdW": [2.9, 2.9, -13.3, -8.0, -4.3], "RPBE": [1.42, 1.42, 2.5, 5.0, 6.8], "log10_prefactor": 17.5}, {"step": "2 H* → H2*, with no saddle by assumption", "times": "3/2", "note": "Many starts of H2* fell apart as they relaxed on the learned potential PET-MAD, so the simulation lets it split and rejoin with no saddle, beside any path that has one. DFT didn't test that.", "reaction_energy_eV": {"rev-vdW-DF2": 1.24, "r²SCAN+rVV10": 1.51, "optB88-vdW": 1.13, "RPBE": 1.04}}, {"step": "H2* → H2(g)", "times": "3/2", "rev-vdW-DF2": [0.05, 0.05, 11.7, 11.6, 11.6], "r²SCAN+rVV10": [0.07, 0.07, 11.5, 11.5, 11.4], "optB88-vdW": [0.06, 0.06, 11.5, 11.5, 11.5], "RPBE": [-0.03, 0.0, 12.6, 12.3, 12.2], "log10_prefactor": 12.1}]}, {"dose": "O2", "sum": "Ir(cyclo[C(CH2)CHCHCHCH])* + 33/4 O2(g) → Ir(s) + 6 CO2(g) + 3 H2O(g) + 3/2 O*", "steps": [{"step": "Ir(cyclo[C(CH2)CHCHCHCH])* → Ir* + cyclo[C(CH2)CHCHCHCH]*", "rev-vdW-DF2": [0.02, 1.48, -2.6, 0.2, 2.2], "r²SCAN+rVV10": [0.04, 1.49, -2.7, 0.1, 2.1], "optB88-vdW": [-0.03, 1.45, -2.2, 0.5, 2.4], "RPBE": [0.0, 1.56, -3.5, -0.5, 1.5], "bonds_at_the_saddle": "Ir–C 2.76 Å", "log10_prefactor": 13.2}, {"step": "O2(g) → O2*", "times": "33/4", "rev-vdW-DF2": [-2.0, 0.0, 5.2, 5.1, 5.1], "r²SCAN+rVV10": [-1.94, 0.0, 5.2, 5.1, 5.1], "optB88-vdW": [-2.02, 0.0, 5.2, 5.1, 5.1], "RPBE": [-1.32, 0.0, 5.2, 5.1, 5.1]}, {"step": "O2* → 2 O*, with no saddle by assumption", "times": "33/4", "note": "Many starts of O2* fell apart as they relaxed on the learned potential PET-MAD, so the simulation lets it split and rejoin with no saddle, beside any path that has one. DFT didn't test that.", "reaction_energy_eV": {"rev-vdW-DF2": -2.23, "r²SCAN+rVV10": -2.42, "optB88-vdW": -2.26, "RPBE": -2.06}}, {"step": "Ir* → Ir(s)", "reaction_energy_eV": {"rev-vdW-DF2": -0.85, "r²SCAN+rVV10": -0.91, "optB88-vdW": -0.74, "RPBE": -0.7}}, {"step": "cyclo[C(CH2)CHCHCHCH]* + O* → cyclo[C(CH2O)CHCHCHCH]*", "rev-vdW-DF2": [0.23, 1.1, 1.2, 3.3, 4.7], "r²SCAN+rVV10": [0.23, 1.27, -0.5, 1.8, 3.5], "optB88-vdW": [0.26, 1.04, 1.9, 3.8, 5.1], "RPBE": [0.31, 1.09, 1.4, 3.4, 4.8], "bonds_at_the_saddle": "O–C 2.19 Å", "log10_prefactor": 13.0}, {"step": "cyclo[C(CH2O)CHCHCHCH]* → cyclo[C(CHO)CHCHCHCH]* + H*", "rev-vdW-DF2": [-0.05, 0.7, 7.6, 8.6, 9.3], "r²SCAN+rVV10": [-0.11, 0.76, 7.0, 8.1, 8.9], "optB88-vdW": [0.01, 0.74, 7.1, 8.2, 9.0], "RPBE": [-0.07, 0.68, 7.8, 8.8, 9.5], "bonds_at_the_saddle": "C–H 1.57 Å", "log10_prefactor": 14.7}, {"step": "cyclo[C(CHO)CHCHCHCH]* → cyclo[C(CO)CHCHCHCH]* + H*", "rev-vdW-DF2": [-0.18, 0.66, 7.3, 8.3, 9.0], "r²SCAN+rVV10": [-0.2, 0.65, 7.4, 8.4, 9.0], "optB88-vdW": [-0.16, 0.76, 6.2, 7.4, 8.2], "RPBE": [-0.36, 0.72, 6.6, 7.7, 8.5], "bonds_at_the_saddle": "C–H 1.45 Å", "log10_prefactor": 14.1}, {"step": "cyclo[C(CO)CHCHCHCH]* → cyclo[CCHCHCHCH]* + CO*", "rev-vdW-DF2": [-0.5, 0.68, 6.6, 7.8, 8.7], "r²SCAN+rVV10": [-0.61, 0.66, 6.8, 8.0, 8.9], "optB88-vdW": [-0.53, 0.67, 6.7, 7.9, 8.8], "RPBE": [-0.59, 0.65, 6.9, 8.1, 8.9], "bonds_at_the_saddle": "C–C 1.97 Å", "log10_prefactor": 13.8}, {"step": "cyclo[CCHCHCHCH]* → cyclo[CCCHCHCH]* + H*", "rev-vdW-DF2": [-0.08, 0.54, 8.5, 9.3, 9.9], "r²SCAN+rVV10": [-0.18, 0.5, 8.9, 9.7, 10.2], "optB88-vdW": [-0.03, 0.6, 7.8, 8.8, 9.4], "RPBE": [-0.08, 0.54, 8.4, 9.3, 9.9], "bonds_at_the_saddle": "C–H 1.51 Å", "log10_prefactor": 14.1}, {"step": "cyclo[CCCHCHCH]* → CCHCHCHC*", "rev-vdW-DF2": [-0.36, 0.94, 4.6, 6.3, 7.5], "r²SCAN+rVV10": [-0.5, 1.04, 3.5, 5.4, 6.8], "optB88-vdW": [-0.32, 0.83, 5.8, 7.3, 8.3], "RPBE": [-0.27, 0.72, 6.9, 8.2, 9.1], "bonds_at_the_saddle": "C–C 2.06 Å", "log10_prefactor": 14.5}, {"step": "CCHCHCHC* + O* → CCHCHCHCO*", "rev-vdW-DF2": [0.07, 0.72, 5.4, 6.8, 7.7], "r²SCAN+rVV10": [0.24, 0.91, 3.5, 5.2, 6.4], "optB88-vdW": [0.09, 0.67, 6.0, 7.3, 8.1], "RPBE": [-0.14, 0.57, 7.1, 8.1, 8.9], "bonds_at_the_saddle": "C–O 1.99 Å", "log10_prefactor": 13.1}, {"step": "CCHCHCHCO* → CHCHCHC* + CO*", "rev-vdW-DF2": [-1.02, 0.25, 10.4, 10.9, 11.2], "r²SCAN+rVV10": [-1.19, 0.16, 11.4, 11.7, 11.9], "optB88-vdW": [-1.02, 0.27, 10.2, 10.7, 11.1], "RPBE": [-1.16, 0.19, 11.0, 11.3, 11.6], "bonds_at_the_saddle": "C–C 1.71 Å", "log10_prefactor": 13.1}, {"step": "CHCHCHC* → CCHCHC* + H*", "rev-vdW-DF2": [-0.2, 0.56, 8.5, 9.4, 10.0], "r²SCAN+rVV10": [-0.32, 0.51, 9.0, 9.8, 10.4], "optB88-vdW": [-0.15, 0.61, 8.0, 8.9, 9.6], "RPBE": [-0.16, 0.59, 8.1, 9.1, 9.7], "bonds_at_the_saddle": "C–H 1.42 Å", "log10_prefactor": 14.3}, {"step": "CCHCHC* + O* → CCHCHCO*", "rev-vdW-DF2": [-0.09, 1.01, 1.8, 3.6, 4.9], "r²SCAN+rVV10": [0.03, 1.08, 1.0, 3.0, 4.4], "optB88-vdW": [-0.21, 0.92, 2.7, 4.4, 5.6], "RPBE": [-0.31, 1.05, 1.4, 3.3, 4.7], "bonds_at_the_saddle": "C–O 2.13 Å", "log10_prefactor": 12.5}, {"step": "CCHCHCO* → CHCHC* + CO*", "rev-vdW-DF2": [-0.69, 0.79, 5.3, 6.8, 7.8], "r²SCAN+rVV10": [-0.83, 0.75, 5.7, 7.1, 8.0], "optB88-vdW": [-0.7, 0.82, 5.0, 6.5, 7.5], "RPBE": [-0.8, 0.77, 5.5, 6.9, 7.9], "bonds_at_the_saddle": "C–C 1.65 Å", "log10_prefactor": 13.7}, {"step": "CHCHC* + O* → CHCHCO*", "rev-vdW-DF2": [-0.12, 0.76, 4.9, 6.2, 7.2], "r²SCAN+rVV10": [-0.05, 0.88, 3.6, 5.2, 6.3], "optB88-vdW": [-0.09, 0.78, 4.6, 6.0, 7.0], "RPBE": [-0.29, 0.82, 4.2, 5.7, 6.8], "bonds_at_the_saddle": "C–O 2.00 Å", "log10_prefactor": 12.9}, {"step": "CHCHCO* → C2H2* + CO*", "rev-vdW-DF2": [-1.49, 0.05, 12.3, 12.4, 12.5], "r²SCAN+rVV10": [-1.59, 0.04, 12.5, 12.6, 12.6], "optB88-vdW": [-1.53, 0.07, 12.2, 12.3, 12.3], "RPBE": [-1.63, 0.05, 12.3, 12.4, 12.5], "bonds_at_the_saddle": "C–C 1.70 Å", "log10_prefactor": 12.9}, {"step": "C2H2* + O* → CHCHO*", "rev-vdW-DF2": [0.42, 1.32, -1.3, 1.1, 2.9], "r²SCAN+rVV10": [0.38, 1.36, -1.8, 0.8, 2.6], "optB88-vdW": [0.41, 1.33, -1.4, 1.1, 2.8], "RPBE": [0.44, 1.35, -1.7, 0.8, 2.6], "bonds_at_the_saddle": "C–O 1.91 Å", "log10_prefactor": 12.7}, {"step": "CHCHO* → HCO* + CH*", "rev-vdW-DF2": [-0.62, 1.0, 3.1, 4.8, 6.1], "r²SCAN+rVV10": [-0.67, 1.11, 1.9, 3.9, 5.3], "optB88-vdW": [-0.52, 1.01, 3.0, 4.8, 6.1], "RPBE": [-0.6, 0.88, 4.4, 5.9, 7.0], "bonds_at_the_saddle": "C–C 1.88 Å", "log10_prefactor": 13.7}, {"step": "CO* + O* → CO2*", "times": "4", "rev-vdW-DF2": [0.86, 0.95, 2.3, 4.0, 5.2], "r²SCAN+rVV10": [0.84, 1.04, 1.4, 3.3, 4.6], "optB88-vdW": [0.95, 1.0, 1.4, 3.2, 4.5], "RPBE": [1.14, 1.14, -0.6, 1.6, 3.1], "bonds_at_the_saddle": "C–O 1.71 Å", "log10_prefactor": 12.4}, {"step": "CO2* → CO2(g)", "times": "6", "rev-vdW-DF2": [0.3, 0.3, 13.0, 13.1, 13.1], "r²SCAN+rVV10": [0.59, 0.59, 10.5, 11.6, 12.3], "optB88-vdW": [0.24, 0.24, 13.0, 13.1, 13.1], "RPBE": [-0.64, 0.0, 13.0, 13.1, 13.1], "log10_prefactor": 15.7}, {"step": "CH* + O* → HCO*", "rev-vdW-DF2": [0.26, 0.91, 2.9, 4.6, 5.8], "r²SCAN+rVV10": [0.32, 1.0, 1.9, 3.8, 5.1], "optB88-vdW": [0.23, 0.84, 3.7, 5.2, 6.3], "RPBE": [0.28, 0.93, 2.7, 4.4, 5.7], "bonds_at_the_saddle": "C–O 1.99 Å", "log10_prefactor": 12.6}, {"step": "HCO* + O* → HCOO*", "times": "2", "rev-vdW-DF2": [-0.08, 0.63, 6.0, 7.2, 8.1], "r²SCAN+rVV10": [-0.02, 0.71, 5.1, 6.4, 7.4], "optB88-vdW": [-0.15, 0.6, 6.3, 7.5, 8.3], "RPBE": [-0.38, 0.58, 6.5, 7.6, 8.4], "bonds_at_the_saddle": "O–C 1.85 Å", "log10_prefactor": 12.7}, {"step": "HCOO* → CO2* + H*", "times": "2", "rev-vdW-DF2": [0.07, 0.82, 4.9, 6.1, 7.1], "r²SCAN+rVV10": [-0.09, 0.73, 5.8, 7.0, 7.8], "optB88-vdW": [0.2, 0.94, 3.6, 5.1, 6.2], "RPBE": [0.33, 1.07, 2.3, 4.0, 5.2], "bonds_at_the_saddle": "C–H 1.28 Å", "log10_prefactor": 13.4}, {"step": "H* + O* → OH*", "times": "6", "rev-vdW-DF2": [-0.02, 0.82, 5.0, 6.5, 7.5], "r²SCAN+rVV10": [-0.02, 0.93, 3.8, 5.5, 6.7], "optB88-vdW": [-0.04, 0.86, 4.6, 6.1, 7.2], "RPBE": [-0.07, 0.84, 4.8, 6.2, 7.3], "bonds_at_the_saddle": "O–H 1.40 Å", "log10_prefactor": 13.6}, {"step": "2 OH* → H2O* + O*", "times": "3", "rev-vdW-DF2": [0.47, 0.47, 9.8, 10.8, 11.4], "r²SCAN+rVV10": [0.59, 0.59, 8.5, 9.7, 10.6], "optB88-vdW": [0.47, 0.47, 9.8, 10.8, 11.3], "RPBE": [0.35, 0.35, 10.9, 11.2, 11.5], "bonds_at_the_saddle": "O–H 1.22 Å, H–O 1.22 Å", "log10_prefactor": 14.9}, {"step": "H2O* → H2O(g)", "times": "3", "rev-vdW-DF2": [0.56, 0.56, 9.5, 10.3, 10.9], "r²SCAN+rVV10": [0.72, 0.72, 7.8, 9.0, 9.7], "optB88-vdW": [0.56, 0.56, 9.5, 10.3, 10.9], "RPBE": [0.14, 0.14, 13.0, 13.1, 13.1], "log10_prefactor": 15.3}]}, {"dose": "H2", "sum": "3/2 H2(g) + 3/2 O* → 3/2 H2O(g)", "steps": [{"step": "H2(g) → H2*", "times": "3/2", "rev-vdW-DF2": [-0.05, 0.0, 5.8, 5.7, 5.7], "r²SCAN+rVV10": [-0.07, 0.0, 5.8, 5.7, 5.7], "optB88-vdW": [-0.06, 0.0, 5.8, 5.7, 5.7], "RPBE": [0.03, 0.03, 5.8, 5.7, 5.7]}, {"step": "H2* → 2 H*, with no saddle by assumption", "times": "3/2", "note": "Many starts of H2* fell apart as they relaxed on the learned potential PET-MAD, so the simulation lets it split and rejoin with no saddle, beside any path that has one. DFT didn't test that.", "reaction_energy_eV": {"rev-vdW-DF2": -1.24, "r²SCAN+rVV10": -1.51, "optB88-vdW": -1.13, "RPBE": -1.04}}, {"step": "H* + O* → OH*", "times": "3", "values": "as above"}, {"step": "2 OH* → H2O* + O*", "times": "3/2", "values": "as above"}, {"step": "H2O* → H2O(g)", "times": "3/2", "values": "as above"}]}]}, "competing_reactions": {"fastest_steps_of_each_reactant_and_ligand": {"Ir(MeCp)(chd)*": [{"step": "Ir(MeCp)(chd)* → Ir(cyclo[CH2CHCHCHCHCH])(MeCp)* + H*", "values": "as above"}, {"step": "Ir(MeCp)(chd)* + O* → Ir(cyclo[CH2CHCHCHCHCH])(MeCp)* + OH*", "note": "Its top is the highest of several saddles.", "rev-vdW-DF2": [-1.25, 0.64, 7.4, 8.3, 8.9], "r²SCAN+rVV10": [-1.53, 0.57, 8.2, 8.9, 9.4], "optB88-vdW": [-1.11, 0.74, 6.4, 7.4, 8.2], "RPBE": [-0.58, 1.13, 2.3, 4.0, 5.3], "bonds_at_the_saddle": "C–H 1.34 Å, H–O 1.28 Å", "log10_prefactor": 13.9}, {"step": "Ir(MeCp)(chd)* → Ir(chd)* + (MeCp)*", "rev-vdW-DF2": [-1.13, 0.67, 6.4, 7.7, 8.5], "r²SCAN+rVV10": [-1.21, 0.65, 6.6, 7.8, 8.7], "optB88-vdW": [-1.16, 0.59, 7.3, 8.4, 9.2], "RPBE": [-1.43, 0.43, 8.9, 9.7, 10.3], "bonds_at_the_saddle": "Ir–C 3.27 Å", "log10_prefactor": 13.5}, {"step": "Ir(MeCp)(chd)* → Ir(MeCp)(chd)(g)", "rev-vdW-DF2": [4.62, 4.62, -29.2, -20.7, -14.7], "r²SCAN+rVV10": [5.21, 5.21, -35.6, -26.0, -19.2], "optB88-vdW": [4.53, 4.53, -28.2, -19.9, -14.1], "RPBE": [1.92, 1.92, -0.5, 3.0, 5.4], "log10_prefactor": 19.9}], "O2*": [{"step": "O2* → 2 O*", "rev-vdW-DF2": [-2.23, 0.08, 12.4, 12.5, 12.6], "r²SCAN+rVV10": [-2.42, 0.14, 11.7, 11.9, 12.1], "optB88-vdW": [-2.26, 0.06, 12.6, 12.7, 12.8], "RPBE": [-2.06, 0.08, 12.3, 12.5, 12.6], "bonds_at_the_saddle": "O–O 1.61 Å", "log10_prefactor": 13.2}, {"step": "O2* → O2(g)", "rev-vdW-DF2": [2.0, 2.0, -4.0, -0.4, 2.1], "r²SCAN+rVV10": [1.94, 1.94, -3.5, 0.0, 2.5], "optB88-vdW": [2.02, 2.02, -4.3, -0.6, 1.9], "RPBE": [1.32, 1.32, 3.2, 5.5, 7.1], "log10_prefactor": 17.1}], "H2*": [{"step": "H2* → 2 H*, with no saddle by assumption", "values": "as above"}, {"step": "H2* → H2(g)", "values": "as above"}], "(MeCp)*": [{"step": "(MeCp)* → cyclo[C(CH2)CHCHCHCH]* + H*", "rev-vdW-DF2": [-0.45, 0.55, 7.6, 8.5, 9.1], "r²SCAN+rVV10": [-0.57, 0.52, 8.0, 8.8, 9.3], "optB88-vdW": [-0.39, 0.62, 6.8, 7.8, 8.5], "RPBE": [-0.3, 0.67, 6.3, 7.4, 8.2], "bonds_at_the_saddle": "C–H 1.31 Å", "log10_prefactor": 13.3}, {"step": "(MeCp)* + O* → cyclo[C(CH2)CHCHCHCH]* + OH*", "rev-vdW-DF2": [-0.47, 0.67, 6.1, 7.1, 7.9], "r²SCAN+rVV10": [-0.59, 0.71, 5.7, 6.8, 7.6], "optB88-vdW": [-0.43, 0.68, 6.0, 7.0, 7.8], "RPBE": [-0.37, 0.72, 5.6, 6.8, 7.5], "bonds_at_the_saddle": "C–H 1.35 Å, H–O 1.20 Å", "log10_prefactor": 13.1}], "chd*": [{"step": "chd* → cyclo[CH2CHCHCHCHCH]* + H*", "rev-vdW-DF2": [-0.93, 0.12, 12.5, 12.6, 12.6], "r²SCAN+rVV10": [-1.1, 0.04, 13.0, 13.1, 13.1], "optB88-vdW": [-0.86, 0.19, 11.8, 12.0, 12.1], "RPBE": [-0.76, 0.24, 11.3, 11.6, 11.8], "bonds_at_the_saddle": "C–H 1.39 Å", "log10_prefactor": 13.7}, {"step": "chd* → chd(g)", "rev-vdW-DF2": [2.98, 2.98, -13.1, -7.6, -3.8], "r²SCAN+rVV10": [3.4, 3.4, -17.4, -11.2, -6.8], "optB88-vdW": [2.84, 2.84, -11.6, -6.3, -2.7], "RPBE": [1.36, 1.36, 4.2, 6.7, 8.4], "log10_prefactor": 18.7}]}, "the_precursor_alone": {"about": "One dose and purge of the precursor on the clean face at 400 °C, in rev-vdW-DF2's simulation.", "gases_given_off_less_taken_up_per_nm2": {"H2(g)": 11, "Ir(MeCp)(chd)(g)": -2.8, "C6H6(g)": 2.7, "cyclo[C(CH2)CHCHCHCH](g)": 0.07}, "left_on_each_nm2": {"CCHCC*": 3.9, "CCCHCHCC*": 0.22}, "one_of_its_routes": "Ir(MeCp)(chd)(g) → Ir(s) + C6H6(g) + 3/2 CCHCC* + 15/4 H2(g)", "steps": [{"step": "Ir(MeCp)(chd)(g) → Ir(MeCp)(chd)*", "values": "as above"}, {"step": "Ir(MeCp)(chd)* → Ir(cyclo[CH2CHCHCHCHCH])(MeCp)* + H*", "values": "as above"}, {"step": "Ir(cyclo[CH2CHCHCHCHCH])(MeCp)* → Ir(MeCp)* + cyclo[CH2CHCHCHCHCH]*", "values": "as above"}, {"step": "Ir(MeCp)* → Ir(cyclo[C(CH2)CHCHCHCH])* + H*", "values": "as above"}, {"step": "Ir(cyclo[C(CH2)CHCHCHCH])* → Ir* + cyclo[C(CH2)CHCHCHCH]*", "values": "as above"}, {"step": "cyclo[CH2CHCHCHCHCH]* → C6H6* + H*", "values": "as above"}, {"step": "cyclo[C(CH2)CHCHCHCH]* → cyclo[C(CH)CHCHCHCH]* + H*", "rev-vdW-DF2": [0.1, 0.78, 6.2, 7.4, 8.2], "r²SCAN+rVV10": [0.04, 0.77, 6.3, 7.4, 8.3], "optB88-vdW": [0.23, 0.91, 4.8, 6.2, 7.2], "RPBE": [0.24, 0.91, 4.8, 6.2, 7.2], "bonds_at_the_saddle": "C–H 1.53 Å", "log10_prefactor": 14.2}, {"step": "C6H6* → C6H6(g)", "values": "as above"}, {"step": "cyclo[C(CH)CHCHCHCH]* → CHCHCHCHCCH*", "rev-vdW-DF2": [-0.37, 0.8, 5.0, 6.4, 7.4], "r²SCAN+rVV10": [-0.49, 0.8, 5.0, 6.5, 7.5], "optB88-vdW": [-0.37, 0.82, 4.7, 6.2, 7.3], "RPBE": [-0.37, 0.81, 4.9, 6.3, 7.4], "bonds_at_the_saddle": "C–C 1.97 Å", "log10_prefactor": 13.5}, {"step": "CHCHCHCHCCH* → CHCHCCHCCH* + H*", "rev-vdW-DF2": [-0.09, 0.67, 7.7, 8.7, 9.4], "r²SCAN+rVV10": [-0.19, 0.64, 8.1, 9.0, 9.7], "optB88-vdW": [-0.01, 0.78, 6.6, 7.8, 8.7], "RPBE": [-0.01, 0.75, 6.9, 8.0, 8.8], "bonds_at_the_saddle": "C–H 1.39 Å", "log10_prefactor": 14.6}, {"step": "CHCHCCHCCH* → CHCHCCHCC* + H*", "rev-vdW-DF2": [0.18, 0.94, 4.5, 6.1, 7.2], "r²SCAN+rVV10": [0.07, 0.92, 4.7, 6.2, 7.3], "optB88-vdW": [0.25, 1.0, 3.9, 5.5, 6.7], "RPBE": [0.23, 0.98, 4.1, 5.7, 6.9], "bonds_at_the_saddle": "C–H 1.48 Å", "log10_prefactor": 14.3}, {"step": "CHCHCCHCC* → CCHCC* + C2H2*", "rev-vdW-DF2": [0.06, 1.3, -0.1, 2.2, 3.9], "r²SCAN+rVV10": [0.03, 1.33, -0.4, 2.0, 3.6], "optB88-vdW": [0.06, 1.31, -0.2, 2.1, 3.8], "RPBE": [0.02, 1.31, -0.2, 2.1, 3.8], "bonds_at_the_saddle": "C–C 2.07 Å", "log10_prefactor": 13.6}, {"step": "C2H2* → CHC* + H*", "rev-vdW-DF2": [0.21, 0.94, 4.5, 6.1, 7.2], "r²SCAN+rVV10": [0.11, 0.92, 4.7, 6.2, 7.3], "optB88-vdW": [0.27, 1.0, 3.9, 5.6, 6.8], "RPBE": [0.26, 0.98, 4.1, 5.7, 6.9], "bonds_at_the_saddle": "C–H 1.47 Å", "log10_prefactor": 14.3}, {"step": "CHC* → C2* + H*", "times": "1/2", "rev-vdW-DF2": [0.73, 1.34, 0.0, 2.3, 3.9], "r²SCAN+rVV10": [0.7, 1.37, -0.4, 2.0, 3.7], "optB88-vdW": [0.73, 1.35, -0.1, 2.2, 3.9], "RPBE": [0.8, 1.4, -0.7, 1.7, 3.4], "bonds_at_the_saddle": "C–H 1.58 Å", "log10_prefactor": 14.1}, {"step": "CHC* + C2* → CCHCC*", "times": "1/2", "rev-vdW-DF2": [-0.15, 1.32, -1.1, 1.3, 3.0], "r²SCAN+rVV10": [-0.13, 1.36, -1.7, 0.9, 2.7], "optB88-vdW": [-0.12, 1.32, -1.2, 1.3, 3.0], "RPBE": [-0.13, 1.35, -1.6, 1.0, 2.8], "bonds_at_the_saddle": "C–C 2.11 Å", "log10_prefactor": 12.9}, {"step": "2 H* → H2*, with no saddle by assumption", "times": "15/4", "values": "as above"}, {"step": "H2* → H2(g)", "times": "15/4", "values": "as above"}, {"step": "Ir* → Ir(s)", "values": "as above"}]}, "by_thermodynamics": {"about": "Each reactant's most favourable overall reaction by itself or with the film, whatever its rate, among the calculated solids and this network's gases, by rev-vdW-DF2's free energy at 300 °C.", "Ir(MeCp)(chd)": {"reaction": "Ir(MeCp)(chd)(g) → Ir(s) + 33/4 C(s) + 15/4 CH4(g)", "electronic energy, and free energy at 200, 300 and 400 °C with each gas at 1 bar, in eV": {"rev-vdW-DF2": [-5.45, -7.22, -7.55, -7.87], "r²SCAN+rVV10": [-5.63, -7.41, -7.73, -8.05], "optB88-vdW": [-5.64, -7.41, -7.74, -8.06], "RPBE": [-4.45, -6.23, -6.56, -6.87]}, "agreement": "The functionals agree on the sign at 300 °C, where they differ by up to 1.18 eV, or 16% of its mean size."}, "O2": {"reaction": "Ir(s) + O2(g) → IrO2(s)", "electronic energy, and free energy at 200, 300 and 400 °C with each gas at 1 bar, in eV": {"rev-vdW-DF2": [-2.81, -1.81, -1.61, -1.41], "r²SCAN+rVV10": [-2.98, -1.98, -1.78, -1.58], "optB88-vdW": [-3.06, -2.06, -1.87, -1.67], "RPBE": [-1.8, -0.8, -0.61, -0.41]}, "agreement": "The functionals agree on the sign at 300 °C, where they differ by up to 1.26 eV, or 86% of its mean size."}, "H2": "none"}, "decomposition_in_the_gas": {"method": "Single points in Gaussian bases in our DFT code, on PBE0-D3(BJ) structures, for the single steps that a search with the learned potential OrbMol-v2 found likeliest. Saddles have transition-state theory's rates, and bonds that break without one a ceiling, from rejoining at every collision. The rates are for 10 Pa of the vapour in 100 Pa of N2, and are forward ones alone, so less is lost where the products rejoin. Surfaces, chains and routes of several steps aren't counted, and can be far faster. Against 5 measured rates of silanes' and aluminium alkyls' eliminations at high pressure, the rates were off by a mean factor of 18.1 in ωB97M-V, 19.8 in PBE0-D3(BJ) and 86.0 in r²SCAN-D4. As free-energy barriers, in ωB97M-V, 8 differences between them of over 0.2 eV (0.68 on average) were 29% off, and 100% had the right sign. So ωB97M-V missed our pass mark (tenfold, with differences under 50% off and 85% right in sign). No transition metal's rate was checked, nor the slowing at low pressure. These rates aren't in the simulation.", "Ir(MeCp)(chd)": {"fastest_at_400_°C": "Ir(MeCp)(chd) → IrH(chd) + cyclo[C(CH2)CHCHCHCH]", "doubts": ["A cyclic diene can pass its hydrogens to the metal and on to another ligand, or lose them as H2, in several steps, which the total lacks."], "log10 of a ceiling on the calculated channels' forward rate per second at 200, 300 and 400 °C": {"ωB97M-V": [-22.2, -14.9, -9.7], "PBE0-D3(BJ)": [-22.1, -14.8, -9.7], "r²SCAN-D4": [-19.7, -12.8, -7.9], "ωB97M(2)": [-24.3, -16.7, -11.3], "CCSD(T)": [-21.0, -13.8, -8.8]}}, "O2": {"fastest_at_400_°C": "O2 → 2 O", "log10 of a ceiling on the calculated channels' forward rate per second at 200, 300 and 400 °C": {"ωB97M-V": [-48.3, -38.7, -32.0], "PBE0-D3(BJ)": [-49.1, -39.4, -32.5], "r²SCAN-D4": [-51.4, -41.2, -34.1], "ωB97M(2)": [-47.9, -38.4, -31.7], "CCSD(T)": [-45.8, -36.6, -30.2]}}, "H2": {"fastest_at_400_°C": "H2 → 2 H", "log10 of a ceiling on the calculated channels' forward rate per second at 200, 300 and 400 °C": {"ωB97M-V": [-39.8, -31.6, -25.8], "PBE0-D3(BJ)": [-38.0, -30.1, -24.5], "r²SCAN-D4": [-39.4, -31.3, -25.6], "ωB97M(2)": [-39.8, -31.6, -25.8], "CCSD(T)": [-40.2, -31.9, -26.1]}}}}, "simulated_growth": {"about": "Simulated every 25 °C. Growth is the metal's atoms a nm² in the last cycle, and counts from 0.15. It's unlimited, as in chemical vapour deposition, if it's over 30 or if a dose of the precursor by itself still deposits over a quarter as much after 200 to 1,900 s of it, on the shared steps, which lack any traps or routes that this cycle's add. That deposit may then still be changing, by tenfold or more. What one reactant deposits otherwise is named at about that share, and etching is a net loss of the metal. Such rates assume an endless supply of gas. Self-limited growth needn't be saturated, since the cycle may clear the residues that stop a reactant by itself. A window is where growth is self-limited, the metal's share of the deposit is within 9 at.% of the film's, the precursor doesn't go on depositing with its residues, and no foreign solid is named. One is named only if it's favoured at the end of every dose (in unlimited growth, of the precursor's), among the elements and the incomplete set of compounds, nearly all binary, that were calculated. The face also has to hold over one atom a nm² of each of its foreign elements, even if only in whole ligands, so a solid may be favoured within a window too. Of several, the one that gains most for each of its atoms is named, though another may be more stable. All four functionals put every checked deposition from a halide, a carbonyl or RuO4 too far uphill, by about half of its enthalpy's mean size, so a lack of growth, or etching, may be false even where they agree.", "doubt": "As the precursor lands, a ligand already lets go of much of its hold on the metal, so its binding includes that, and its first barriers aren't those of the whole molecule. Whether a search finds such a form is partly chance, and can make similar precursors' binding differ by over 2 eV. The precursor's carbon has no sink in the model's main runs, so any that stays shuts the face, and limits the growth by assumption. A lack of deposition by the precursor alone, or a window's upper end, is therefore no sign that it's stable. In the other limit, if its carbon can also become graphite with no barrier, which may be too easy, the precursor alone first goes on depositing at 325 °C in rev-vdW-DF2. Only bare C atoms and chains become graphite, so any other fragments can jam the face, and delay that by over 100 K. IrO2 or IrO3 leaves as fast as its vapour pressure in the model allows at 325 to 650 °C in rev-vdW-DF2; 500 to 650 °C in r²SCAN+rVV10; 350 to 650 °C in optB88-vdW. That rate is an upper bound, and the pressure can be several powers of ten off, so any etching, onset or end of growth there is unsure. Up to 400 °C the film is etched as IrO3 in only some functionals (400 °C in rev-vdW-DF2; 50 to 400 °C in RPBE), so that may be their error. At 50 °C that gas's vapour pressure is about 1e-21 Pa in rev-vdW-DF2, 1e-30 Pa in r²SCAN+rVV10, 1e-22 Pa in optB88-vdW and 1e2 Pa in RPBE.", "rev-vdW-DF2": {"outcomes": {"50 to 100 °C": "no growth of Ir", "125 to 375 °C": "self-limited growth", "400 to 650 °C": "etching"}, "°C": [100, 150, 200, 250, 300, 350, 400], "Ir in a cycle": [0.0071, 1.7, 1.2, 2.0, 2.9, 2.6, -3.9], "Ir from the precursor alone, with no sink for its carbon": [0, 0, 0.018, 0, 0, 0, 0], "Ir from the precursor alone, if its residues can form solids, and its carbon graphite, with no barrier": [0, 0, 0.028, 0, 0.027, 4.4, 5.9], "still_changing_in_the_last_cycle": "50 °C", "earlier_cycles_that_did_grow_where_the_last_doesn't,_if_ten_or_more": {"50 °C": 34}, "C left in broken ligands by its first dose": [4.0, 4.1, 7.0, 14, 17, 17, 17], "at_100_°C_where_the_cycles_give_no_growth": {"left_on_each_nm2": {"H*": 12, "CHCHCCHCCH*": 2.2, "CHCCHCCH*": 0.69, "CHCHCCHCC*": 0.41}, "most_limiting_step": "(MeCp)* + H* → MeCpH*, in the dose and purge of H2. Its barrier on the bare face is 1.05 eV. Made ten times faster both ways, it raises the growth a few cycles later from 0.0071 to 0.03, the most of 20 tried that pile up no residue. Over the last 20 of 200 more cycles the mean growth is 0.03 with that haste, and 0.0071 without."}}, "r²SCAN+rVV10": {"outcomes": {"50 to 150 °C": "no growth of Ir", "175 to 550 °C": "self-limited growth", "575 °C": "no growth of Ir", "600 to 650 °C": "etching"}, "°C": [100, 150, 200, 250, 300, 350, 400], "Ir in a cycle": [0, 0.051, 2.7, 2.2, 2.9, 2.9, 2.9], "Ir from the precursor alone, with no sink for its carbon": [0, 0, 0.017, 0, 0, 0, 0], "Ir from the precursor alone, if its residues can form solids, and its carbon graphite, with no barrier": [0, 0, 0.021, 0, 0, 4.1, 4.6], "earlier_cycles_that_did_grow_where_the_last_doesn't,_if_ten_or_more": {"75 °C": 26, "100 °C": 11}, "C left in broken ligands by its first dose": [7.3, 5.0, 4.5, 9.2, 17, 17, 17], "at_150_°C_where_the_cycles_give_no_growth": {"left_on_each_nm2": {"H*": 13, "CHCCHCCH*": 1.3, "CHCHCCHCC*": 1.2, "CHCHCCHCCH*": 0.56}, "most_limiting_step": "None was confirmed. Making (MeCp)* + H* → MeCpH* ten times faster both ways raises the growth a few cycles later from 0.05 to 0.075, the most of 25 tried that pile up no residue, but that gain fades. Over the last 20 of 200 more cycles the mean growth is 0.055 with that haste, and 0.041 without. No other step was followed so long."}}, "optB88-vdW": {"outcomes": {"50 °C": "self-limited growth", "75 to 100 °C": "no growth of Ir", "125 to 400 °C": "self-limited growth", "425 to 650 °C": "etching"}, "°C": [100, 150, 200, 250, 300, 350, 400], "Ir in a cycle": [0.14, 0.28, 2.5, 3.2, 5.7, 4.6, 2.1], "Ir from the precursor alone, with no sink for its carbon": [0, 0, 0.018, 0, 0, 0, 0], "Ir from the precursor alone, if its residues can form solids, and its carbon graphite, with no barrier": [0, 0, 0.026, 0.028, 7.0, 6.9, 12], "still_changing_in_the_last_cycle": "50 to 75 and 150 °C", "earlier_cycles_that_did_grow_where_the_last_doesn't,_if_ten_or_more": {"75 °C": 59, "100 °C": 42}, "C left in broken ligands by its first dose": [0.49, 1.3, 2.1, 15, 17, 17, 17]}, "RPBE": {"outcomes": {"50 to 650 °C": "etching"}, "°C": [100, 150, 200, 250, 300, 350, 400], "Ir in a cycle": [-20000, -13000000, -12000000, -10000000, -8800000, -7600000, -6500000], "Ir from the precursor alone, with no sink for its carbon": [0, 0, 0.014, 0.011, 0, 0, 0], "Ir from the precursor alone, if its residues can form solids, and its carbon graphite, with no barrier": [0, 0, 0.021, 0.091, 2.8, 10, 84], "C left in broken ligands by its first dose": [8.3, 8.3, 8.2, 7.9, 9.0, 9.5, 8.4]}, "rev-vdW-DF2, if every adsorbate crowds every other": {"50 °C": "self-limited growth", "75 to 100 °C": "no growth of Ir", "125 °C": "no growth of Ir, with solid C favoured", "150 to 375 °C": "self-limited growth", "400 to 650 °C": "etching"}}, "one_simulated_cycle": {"about": "Cycle 12 of rev-vdW-DF2's simulation at 250 °C, on each nm². Only the largest amounts are given.", "doses": [{"dose": "Ir(MeCp)(chd)", "gases_given_off_less_taken_up": {"H2(g)": 4.4, "Ir(MeCp)(chd)(g)": -2.0, "C6H6(g)": 2.0, "cyclo[C(CH2)CHCHCHCH](g)": 0.099}, "left_after_its_purge": {"C*": 1.4, "Ir(cyclo[C(CH2)CHCHCHCH])*": 1.1, "CCHCC*": 0.39, "CHCHCCHCC*": 0.23, "CHCCHC*": 0.22, "CHC*": 0.13}}, {"dose": "O2", "gases_given_off_less_taken_up": {"O2(g)": -18, "CO2(g)": 11, "H2O(g)": 3.5}, "left_after_its_purge": {"O*": 11, "IrO*": 0.29, "Ir(cyclo[C(CH2)CHCHCHCH])*": 0.29}}, {"dose": "H2", "gases_given_off_less_taken_up": {"H2O(g)": 11, "H2(g)": -10}, "left_after_its_purge": {"C*": 1.3, "Ir(cyclo[C(CH2)CHCHCHCH])*": 0.077}}]}, "simulated_window_up_to_400_°C": {"rev-vdW-DF2": "125 to 375 °C", "r²SCAN+rVV10": "175 to 400 °C", "optB88-vdW": "50 and 125 to 400 °C", "RPBE": "none", "agreement": "The functionals disagree on whether there is one.", "rev-vdW-DF2, if every adsorbate crowds every other": "50 and 150 to 375 °C", "rev-vdW-DF2, if the steps whose tops weren't found have no barrier": "125 to 375 °C", "what the precursor's own deposition leaves of each window if its carbon can also become graphite with no barrier": {"rev-vdW-DF2": "125 to 300 °C", "r²SCAN+rVV10": "175 to 300 °C", "optB88-vdW": "50 and 125 to 275 °C"}, "caveat": "Within rev-vdW-DF2's window, a long dose of the precursor by itself favours solid C. It might go on decomposing on that solid, which the model can't show, so a real window may end far lower.", "solids_within_a_cycle": "At 250 °C rev-vdW-DF2 favours solid C after Ir(MeCp)(chd), by 0.97 eV an atom; and IrO2 after O2, by 0.47 eV an atom. The model keeps such atoms on top, for another dose to remove, so a real film may be less pure, or that solid."}}